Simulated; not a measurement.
{"formula": "Y6C2OS3", "space_group": "C2/m", "property": "Bader charges", "method": {"name": "r²SCAN, with Bader's analysis of the density", "program": "our DFT code", "known_error": "In our tests on over 100 crystals, our DFT code's and VASP's mean charges of an element differed by 0.01 e in the median, and by about 0.3 e at most, in perchlorates, where our DFT code's match a calculation with all the electrons."}, "notes": ["A Bader charge is not an oxidation state: in a salt it's usually smaller, and in an alloy it also counts how the atoms share the space.", "Our own script averages the atoms' charges, and gives any maximum of the density on a bond between two like atoms of a non-metal or metalloid to those atoms.", "Electrons between the atoms, as in an electride, count as an atom's unless the density has a maximum there."], "structure": {"cell": {"a": 6.377, "b": 11.035, "c": 6.62, "beta": 108.71}, "sites": [["Y", "4i", 0.268, 0, 0.7859], ["Y", "8j", 0.2409, 0.1693, 0.2141], ["C", "4g", 0, 0.3332, 0], ["O", "2a", 0, 0, 0], ["S", "2d", 0, 0.5, 0.5], ["S", "4h", 0, 0.1658, 0.5]], "relaxed_in": "r²SCAN", "starting_structure": "a calculated one from the Alexandria database"}, "values": {"mean_charges_e": {"Y": 1.82, "C": -2.36, "O": -1.55, "S": -1.54}, "mean_basin_volumes_Å3": {"Y": 14.4, "C": 20.5, "O": 15.8, "S": 25.8}}, "ground_state": {"method": "r²SCAN", "program": "our DFT code", "energy_above_hull_meV_per_atom": 20, "magnetic_order": "none"}, "repeats": [{"of": "Bader's analysis", "report": ["The program critic2 divided VASP's r²SCAN density of our DFT code's structure among the atoms by Bader's method.", "Bader charges, in e, as each element's mean: Y +1.80, C −2.34, O −1.55 and S −1.53."]}], "run_times": {"this_property": ["Our DFT code, r²SCAN single point with Bader charges (12 atoms, 448 k-points): 13 s on 16 vCPUs (AMD EPYC)."]}}